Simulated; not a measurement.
{"formula": "WO3", "space_group": "P2_12_12_1", "property": "spin–orbit splittings at the band edges", "method": {"name": "r²SCAN with spin–orbit coupling", "program": "dft", "known_error": "In our tests on 11 semiconductors with no atom heavier than tellurium, r²SCAN's split-off energies were typically 5% under the measured ones (in Carrier and Wei, arXiv:cond-mat/0403409), while its gaps are usually too narrow, and its spin splittings have had only one test against measurement (Sakano et al., arXiv:1205.3005)."}, "notes": ["The bands, and so the gap, were made self-consistent with spin–orbit coupling, with no atom moved.", "The ground state's gap with the coupling is from another run, whose band edges were sought in another way.", "Coordinates of k are in the reciprocal axes of the conventional cell.", "The remaining notes are on the crystal's structure and ground state.", "The gap in r²SCAN is typically 20 to 30% too narrow, by our tests."], "structure": {"cell": {"a": 5.196, "b": 5.287, "c": 7.736}, "sites": [["W", "4a", 0.2348, 0.0028, 0.0361], ["O", "4a", 0.0364, 0.2873, 0.0329], ["O", "4a", 0.0306, 0.2789, 0.467], ["O", "4a", 0.1845, 0.0078, 0.7559]], "relaxed_in": "r²SCAN", "starting_structure": "a calculated one from the Alexandria database"}, "values": {"r²SCAN_gap_without_the_coupling_eV": 2.23, "r²SCAN_gap_with_the_coupling_eV": 2.15, "valence_top_at": "near k = (0, 0, 0.25)", "conduction_bottom_at": "near k = (0, 0.06, 0)", "valence_spin_splitting_meV": 1, "conduction_spin_splitting_meV": 130, "conduction_spin_splitting_coefficient_α_eV_Å": 0.47}, "measured": ["Measured on WO3 (P21/c): band gap 2.7 eV (indirect).", "Measured on WO3 (P21/c): band gap 2.75 eV (crystalline).", "Measured on WO3 (phase not stated): band gap 2.8 eV (indirect, approximate)."], "ground_state": {"method": "r²SCAN", "program": "dft", "energy_above_hull_meV_per_atom": 0, "magnetic_order": "none"}, "notes_on_the_results": {"notes": ["Without the coupling, the conduction edge at Γ has three levels within 122 meV. With it, the second pair of levels there lies 28 meV higher than the first, and the third 217 meV higher. The closest fit to one threefold level has a split-off energy of 186 meV, with the reverse of the coupling's sign in p orbitals. That doesn't count as a value, since the fit misses one of the levels by 32 meV.", "Without the coupling, the valence edge isn't a threefold level that lies clear of the other bands, so it gets no split-off energy.", "Spins at the valence edge: the band's two branches lie within 1 meV of each other. The edge is a valley away from the k-points at which time reversal makes them meet, so it has no linear coefficient.", "Spins at the conduction edge: the next level's spin isn't opposed to the edge's. The edge and the nearest level with an opposed spin lie 129 meV apart. The edge lies 0.074 Å⁻¹ from Γ, where time reversal makes them meet, and 32 meV lower than the band there. Near Γ they part by 2αk, with a linear coefficient α of 0.47 eV Å along [0 1 0] and 0.06 across it. The spins keep mostly to one axis, along [0 1 0]. Their component along it makes up 100% of their squared length, with each direction of k weighted by its splitting squared. By the same measure, Rashba's pattern makes up 0%."]}, "run_times": {"this_property": ["r²SCAN+SOC single point with band energies (16 atoms, 54 k-points, with a search for the band edges over many further k-points): 43 s on 16 vCPUs (AMD EPYC)."]}}